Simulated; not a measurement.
{"material": "Al0.75Sc0.25N with In on 12.5% of the cation sites, stress-free", "series": ["Al0.75Sc0.25N with 6 X on cation sites, in a cell of 48 formula units, stress-free: the element X changes", "Al0.75Sc0.25N with n In on cation sites, in a cell of 48 formula units, stress-free: the number n changes", "Wurtzites with 6 In on cation sites, in a cell of 48 formula units, stress-free: the host changes"], "method": "Plane-wave PAW DFT in our DFT code, with static nuclei, in a neutral periodic cell of 48 formula units, Al30Sc12In6N48. Structures were searched with the learned potential PET-MAD, which also proposed the steps, and relaxed on r²SCAN+rVV10's forces at the k-point (¼, ¼, ¼). Values in r²SCAN, PBEsol and LDA are each relaxed again in that functional, on its own lattice, and HSE06's are single points on the r²SCAN+rVV10 structures. Energies, gaps and charges are taken on four k-points that include Γ, after a search for lower electronic states, which also tries spin in the main method, and in the others if the gap is narrow. A gap is between the last filled and the first empty level there, a defect's included. The smooth cutoff is centred at 570 eV, or 510 eV in HSE06. The cell's size and c/a are free, and it keeps its hexagonal shape. The cations are in one fixed quasi-random arrangement. Coordinations are Hoppe's effective ones, with their weighted bond lengths. The dopants' and vacancies' sites aren't searched again in the reversed state, so it can differ in energy. Uniform reversal is a climbing elastic band on which the columns of atoms along c are held in step. The atoms are otherwise free. A barrier is its top over the starting state. That top wasn't tested for a second unstable direction, so a lower way may lie beside it. The polarisation is half the charge that a reversal moves along c, by Berry phases. Those phases, and the images' and the reversed state's energies, are at (¼, ¼, ¼). The steepest slope is the field along c at which the band's own path would run downhill throughout. Nothing is relaxed in a field, so it only estimates the intrinsic coercive field. Real films switch by nuclei and moving walls, at lower fields. The free path holds no atoms, and its barrier depends on the cell's size. It was searched with PET-MAD, on which its way between the saddles rests. The other methods have only the saddle that is highest in the main one.", "known_errors": ["The checks against measurements give mean differences, for r²SCAN+rVV10 unless another method is named. Our marks were set beforehand. A value's is in brackets, and changes between compositions or stresses have to be within 50% of their size, with 80% going the right way.", "The polarisation, against the remanent one of AlScN, AlBN, AlYN, AlGdN, GaScN and ZnMgO films: 7% off on 15 values (mark 10%); the changes are 37% off; 6 of 6 go the right way. This met our marks.", "The steepest slope of a uniform reversal's energy against its polarisation, in stress-free cells, against alloy films' coercive fields: 4.0 times as large on 9 values (mark 50%). This missed our marks. In clamped AlScN it's 6 times. Films switch by nuclei and moving walls.", "That slope's relative changes, against those of coercive fields: the changes are 39% off; 12 of 14 go the right way. This met our marks.", "Barriers have no measured values. Other dopants weren't checked, nor the effects of vacancies.", "VASP's r²SCAN+rVV10 differs by 1% on 6 barriers (of 228 meV per formula unit on average).", "In undoped crystals, on 24 barriers (of 409 meV per formula unit on average), the differences from the RPA are 3% for r²SCAN+rVV10, 4% for r²SCAN, 8% for PBEsol, 4% for LDA and 2% for HSE06.", "The free path is searched twice, the second time harder, and the lower sound one is kept. ", "Our DFT code warns that the Berry phases' mesh is coarse, but 2×2×4 k-points changed 7 polarisations by 0.2% at most.", "Another quasi-random arrangement of the dopants changed 12 uniform barriers by 4% on average, and 19 meV per formula unit at most."], "starting_state": {"r²SCAN+rVV10": {"a_A": 3.267, "c_A": 5.11, "c_over_a": 1.564, "mean_u": 0.3887, "least_and_most_buckling_of_a_column_A": [0.38, 0.69], "volume_per_cation_site_A3": 23.61, "by_element": {"Al": {"coordination": 4.0, "bond_A": 1.907, "bader_charge_e": 2.49}, "In": {"coordination": 4.0, "bond_A": 2.128, "bader_charge_e": 1.54}, "Sc": {"coordination": 4.0, "bond_A": 2.082, "bader_charge_e": 1.89}, "N": {"coordination": 3.7, "bond_A": 1.954, "bader_charge_e": -2.22}}}, "gap_eV": {"r²SCAN+rVV10": 3.42, "HSE06": 4.18}}, "uniform_reversal": {"by the layered hexagonal structure": {"motion": "Each buckled layer flattens, and buckles the other way.", "barrier_meV_per_formula_unit": {"r²SCAN+rVV10": 156.8, "r²SCAN": 167.3, "PBEsol": 125.2, "LDA": 120.9, "HSE06": 158.8}, "polarisation_uC_per_cm2": {"r²SCAN+rVV10": 116.2, "r²SCAN": 116.3, "PBEsol": 115.8, "LDA": 117.3}, "steepest_slope_as_a_field_there_and_back_MV_per_cm": {"r²SCAN+rVV10": [19.3, 19.0], "r²SCAN": [20.4, 20.1], "PBEsol": [15.9, 15.9], "LDA": [15.9, 15.8]}, "reversed_state's_energy_meV_per_formula_unit": {"r²SCAN+rVV10": 7.6, "r²SCAN": 7.4, "PBEsol": 6.2, "LDA": 6.6}, "r²SCAN+rVV10": {"anions'_mean_travel_against_the_cations_A": 1.143, "effective_charge_of_an_anion_over_that_travel_e": -3.0, "images": {"charge_switched_uC_per_cm2": [0.0, 7.3, 18.2, 34.2, 57.7, 90.2, 135.6, 161.3, 183.9, 202.3, 215.4, 225.1, 232.3], "energy_meV_per_formula_unit": [0.0, 9.3, 37.5, 81.9, 129.2, 153.8, 156.5, 148.5, 119.9, 78.4, 41.9, 17.1, 7.6], "largest_force_left_eV_per_A": 0.03}}, "top": {"r²SCAN+rVV10": {"a_A": 3.438, "c_A": 4.392, "c_over_a": 1.278, "mean_u": 0.5172, "least_and_most_buckling_of_a_column_A": [-0.09, -0.05], "volume_per_cation_site_A3": 22.48, "by_element": {"Al": {"coordination": 4.3, "bond_A": 1.964, "bader_charge_e": 2.51}, "In": {"coordination": 4.7, "bond_A": 2.167, "bader_charge_e": 1.61}, "Sc": {"coordination": 4.7, "bond_A": 2.116, "bader_charge_e": 1.89}, "N": {"coordination": 4.3, "bond_A": 2.014, "bader_charge_e": -2.24}}}, "gap_eV": {"r²SCAN+rVV10": 2.37, "HSE06": 3.23}}}}, "lowest_free_path_found": {"search": "PET-MAD relaxed 10 paths, towards 1 reversed state. The one that was kept, by its r²SCAN+rVV10 top, began as the route by the layered hexagonal structure, taken by single columns. It has 22 high summits in PET-MAD, of which r²SCAN+rVV10 refined 1.", "barrier_meV_per_formula_unit": {"r²SCAN+rVV10": 80.5, "r²SCAN": 77.9, "PBEsol": 76.4, "LDA": 79.6, "HSE06": 77.4}, "r²SCAN+rVV10": {"barrier_eV_per_cell": 3.86, "barrier_over_the_lowest_uniform_one": 0.51, "columns_at_the_top": {"under a fifth of the way": 5, "on their way": 1, "over four fifths of the way": 18}}, "top": {"r²SCAN+rVV10": {"a_A": 3.287, "c_A": 5.111, "c_over_a": 1.555, "mean_u": 0.5592, "least_and_most_buckling_of_a_column_A": [-0.69, 0.66], "volume_per_cation_site_A3": 23.92, "by_element": {"Al": {"coordination": 3.9, "bond_A": 1.904, "bader_charge_e": 2.49}, "In": {"coordination": 4.0, "bond_A": 2.125, "bader_charge_e": 1.55}, "Sc": {"coordination": 4.0, "bond_A": 2.081, "bader_charge_e": 1.89}, "N": {"coordination": 3.7, "bond_A": 1.951, "bader_charge_e": -2.23}}}, "gap_eV": {"r²SCAN+rVV10": 3.01, "HSE06": 3.76}}}, "changes": {"from": "AlN with Sc on 25% of the cation sites, stress-free", "the barrier to uniform reversal by the layered hexagonal structure, in meV per formula unit": {"r²SCAN+rVV10": 39.4, "r²SCAN": 40.5, "PBEsol": 39.8, "LDA": 41.1, "HSE06": 43.5, "methods_agree_on_the_sign": "yes"}, "the barrier on the lowest free path found, in meV per formula unit": {"r²SCAN+rVV10": 5.3, "r²SCAN": 4.7, "PBEsol": 5.0, "LDA": 6.2, "HSE06": 5.1, "methods_agree_on_the_sign": "yes"}, "the polarisation that reverses by the layered hexagonal structure, in μC/cm²": {"r²SCAN+rVV10": -0.7, "r²SCAN": -1.0, "PBEsol": 0.2, "LDA": 0.7, "methods_agree_on_the_sign": "no"}}, "r²SCAN+rVV10_structure_at_the_top_by_the_layered_hexagonal_structure": {"cell_A": [[10.314, 0.0, 0.0], [0.0, 11.909, 0.0], [0.0, 0.0, 8.785]], "fractional_positions": {"Al": "0.9975 0.0021 0.9669; 0.1600 0.2464 0.9728; 0.9977 0.1606 0.2140; 0.1693 0.4129 0.2109; 0.9944 0.0008 0.4683; 0.9933 0.1578 0.7220; 0.0010 0.4984 0.9714; 0.1596 0.9239 0.2213; 0.9986 0.4999 0.4626; 0.1638 0.7556 0.4686; 0.9958 0.6708 0.7175; 0.1571 0.9184 0.7139; 0.3333 0.1664 0.2138; 0.4965 0.4112 0.2201; 0.5084 0.2466 0.4623; 0.3336 0.5014 0.9695; 0.5034 0.7536 0.9622; 0.5033 0.9207 0.2197; 0.5024 0.7558 0.4722; 0.5061 0.9181 0.7149; 0.8391 0.2413 0.9700; 0.6706 0.1624 0.2246; 0.6693 0.0018 0.4650; 0.8319 0.2405 0.4658; 0.6705 0.1596 0.7118; 0.8325 0.7560 0.9614; 0.8364 0.9257 0.2153; 0.6648 0.4983 0.4631; 0.6686 0.6752 0.7143; 0.8349 0.9218 0.7187", "In": "0.1614 0.2453 0.4651; 0.1636 0.4154 0.7225; 0.9993 0.6690 0.2181; 0.8349 0.4101 0.7164; 0.6709 0.5044 0.9719; 0.8322 0.7561 0.4711", "Sc": "0.1573 0.7536 0.9683; 0.3285 0.9952 0.9708; 0.5057 0.2477 0.9779; 0.3344 0.9938 0.4666; 0.3342 0.1647 0.7209; 0.5075 0.4148 0.7189; 0.3370 0.6718 0.2185; 0.3338 0.5005 0.4667; 0.3349 0.6774 0.7183; 0.6712 0.9981 0.9707; 0.8342 0.4064 0.2205; 0.6641 0.6731 0.2200", "N": "0.9986 0.0019 0.2261; 0.1637 0.2455 0.2119; 0.9867 0.1571 0.4770; 0.1557 0.4223 0.4639; 0.9982 0.9994 0.7277; 0.1500 0.2378 0.7427; 0.9973 0.1625 0.9788; 0.1675 0.4179 0.9848; 0.0095 0.4920 0.2222; 0.1702 0.7667 0.2324; 0.0114 0.6602 0.4850; 0.1496 0.9160 0.4755; 0.9980 0.5144 0.7319; 0.1520 0.7593 0.7227; 0.9835 0.6607 0.9666; 0.1510 0.9235 0.9791; 0.3319 0.0010 0.2256; 0.5025 0.2451 0.2302; 0.3477 0.1685 0.4711; 0.5097 0.4071 0.4714; 0.3317 0.9858 0.7235; 0.5160 0.2400 0.7250; 0.3245 0.1704 0.9808; 0.4891 0.4190 0.9852; 0.3335 0.4904 0.2238; 0.5008 0.7653 0.2315; 0.3333 0.6821 0.4769; 0.5148 0.9152 0.4753; 0.3393 0.5047 0.7313; 0.5134 0.7606 0.7226; 0.3432 0.6666 0.9754; 0.5006 0.9088 0.9789; 0.6680 0.0002 0.2306; 0.8356 0.2332 0.2318; 0.6676 0.1640 0.4698; 0.8347 0.4126 0.4697; 0.6678 0.9998 0.7211; 0.8321 0.2304 0.7232; 0.6818 0.1689 0.9853; 0.8498 0.4023 0.9791; 0.6552 0.4942 0.2363; 0.8298 0.7693 0.2161; 0.6531 0.6613 0.4807; 0.8325 0.9334 0.4804; 0.6677 0.5166 0.7162; 0.8330 0.7571 0.7304; 0.6673 0.6840 0.9699; 0.8455 0.9153 0.9725"}}, "run_times": ["one route's r²SCAN+rVV10 relaxations and elastic bands in our DFT code, with starts and steps from PET-MAD (96 atoms): 883 s on 8 vCPUs (AMD EPYC).", "a search for paths with PET-MAD, and its r²SCAN+rVV10 saddles in our DFT code, 2 runs (96 atoms): 2,320 to 5,791 s each on 16 vCPUs (AMD EPYC).", "r²SCAN+rVV10 single points in our DFT code, with a search for lower electronic states and Bader charges (96 atoms): 412 s on 16 vCPUs (AMD EPYC).", "the phases, bands and saddle relaxed again in r²SCAN, in our DFT code, with steps from PET-MAD (96 atoms): 680 s on 8 vCPUs (AMD EPYC).", "r²SCAN single points in our DFT code, with a search for lower electronic states (96 atoms): 425 s on 16 vCPUs (Intel Xeon).", "the phases, bands and saddle relaxed again in PBEsol, in our DFT code, with steps from PET-MAD (96 atoms): 569 s on 8 vCPUs (AMD EPYC).", "PBEsol single points in our DFT code, with a search for lower electronic states (96 atoms): 79 s on 16 vCPUs (AMD EPYC).", "the phases, bands and saddle relaxed again in LDA, in our DFT code, with steps from PET-MAD (96 atoms): 520 s on 8 vCPUs (AMD EPYC).", "LDA single points in our DFT code, with a search for lower electronic states (96 atoms): 51 s on 16 vCPUs (AMD EPYC).", "HSE06 single points in our DFT code, with a search for lower electronic states (96 atoms): 40 s on one H200.", "r²SCAN+rVV10 single points in our DFT code, with a search for lower electronic states and Berry phases (96 atoms): 364 s on 16 vCPUs (AMD EPYC).", "r²SCAN single points in our DFT code, with a search for lower electronic states and Berry phases (96 atoms): 318 s on 16 vCPUs (AMD EPYC).", "PBEsol single points in our DFT code, with a search for lower electronic states and Berry phases (96 atoms): 99 s on 16 vCPUs (AMD EPYC).", "LDA single points in our DFT code, with a search for lower electronic states and Berry phases (96 atoms): 71 s on 16 vCPUs (AMD EPYC)."]}